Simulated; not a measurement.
{"formula": "MgPtCuIn", "space_group": "F-43m", "property": "orbital make-up of the electronic states", "method": {"name": "r²SCAN, with Löwdin's projections of the states", "program": "our DFT code", "known_error": "In our tests on 61 crystals, our DFT code and VASP agreed within 0.05 eV on a centre and 1 point on a share nine times in ten, but another choice of orbitals often changes a share by 10 to 60% of itself, and typically moves a centre by 0.1 eV, or by 0.3 for an early metal's d and 0.7 for a metal's p."}, "notes": ["Our DFT code projects the states on free atoms' orbitals, made orthogonal by Löwdin's method, and our own script averages over energy, so counts and shares are approximate.", "A shell's centre is the mean energy of the middle 80% of its filled states, over all its element's atoms, and its marks are the means around their 10% and 90% points. Its count includes its share of the bonds, so a formally empty shell has one too.", "Energies are from the Fermi level, and states are counted down to −12 eV, or −17 for In 5s and In 5p. A shell may have gaps between its marks, so its centre is a mean and needn't be a level. Weight in a distant band can pull a mark far out, and the centre too.", "Densities of states are of both spins, and are converged to about 5%, except beside narrow peaks and in dips. Those at the Fermi level are averaged over about 0.1 eV, so beside a steep edge they take in its tail.", "The rest of the states lies in shells that aren't named, such as most elements' outer s, or in no orbital, as between the atoms. Most metals' empty p shells aren't projected on, so their neighbours' counts and shares take in part of that weight.", "These states are calculated without spin–orbit coupling, which would split In 5p and Pt 5d."], "values": {"filled_shells": {"Pt 5d": {"electrons_per_atom": 9.3, "centre_eV": -3.49, "lower_mark_eV": -4.9, "upper_mark_eV": -2.0}, "Cu 3d": {"electrons_per_atom": 9.8, "centre_eV": -3.19, "lower_mark_eV": -4.1, "upper_mark_eV": -2.5}, "In 5s": {"electrons_per_atom": 1.3, "centre_eV": -6.65, "lower_mark_eV": -8.9, "upper_mark_eV": -1.7}, "In 5p": {"electrons_per_atom": 2.9, "centre_eV": -3.66, "lower_mark_eV": -6.6, "upper_mark_eV": -0.6}}, "states_at_the_fermi_level_per_eV_per_atom": 0.28, "mean_states_per_eV_per_atom_in_ranges_from_the_fermi_level": {"−1.5 to 0 eV": 0.34, "−0.3 to 0 eV": 0.29, "0 to 0.3 eV": 0.27, "0 to 1.5 eV": 0.24}, "shares_at_the_fermi_level_percent": {"In 5p": 41, "Pt 5d": 20, "In 5s": 7, "Cu 3d": 7, "the rest": 26}, "states_at_the_fermi_level_per_eV_per_atom_of_its_element": {"Pt 5d": 0.22, "Cu 3d": 0.073, "In 5s": 0.081, "In 5p": 0.45}}, "structure": {"cell": {"a": 6.379}, "sites": [["Mg", "4a", 0, 0, 0], ["Pt", "4c", 0.25, 0.25, 0.25], ["Cu", "4d", 0.75, 0.75, 0.75], ["In", "4b", 0.5, 0.5, 0.5]], "relaxed_in": "r²SCAN", "starting_structure": "a calculated one from the Open Quantum Materials Database"}, "ground_state": {"method": "r²SCAN", "program": "our DFT code", "energy_above_hull_meV_per_atom": 63, "magnetic_order": "none"}, "notes_on_the_results": {"notes": ["Within 1.5 eV of the Fermi level the density of states, per eV and atom and averaged over about 0.1 eV, is highest (0.40) at the lower end of that range. Within 1.5 eV of the Fermi level it is lowest (0.20) at +1.10 eV."]}, "run_times": {"this_property": ["Our DFT code, r²SCAN single point with density of states (4 atoms, 10×10×10 k-mesh, 18×18×18 k-mesh for the density of states): 20 s on 4 vCPUs (AMD EPYC)."]}}